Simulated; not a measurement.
{"formula": "LiAuI6", "space_group": "P-1", "property": "Mössbauer parameters", "of": {"nucleus": "197Au"}, "method": {"name": "r²SCAN+rVV10", "program": "dft", "known_error": "Those of linear gold(I) were 11 to 38% too small, and those of square-planar gold(III) up to 1.9 mm/s off, most of all where the measured one is near zero."}, "notes": ["Spin–orbit coupling is left out, which can move the gradients at and beside Au and I. In our tests it moved some heavy elements' by next to nothing, and Bi's in Bi₂Se₃ by over half.", "The remaining notes are on the crystal's structure and ground state.", "With spin–orbit coupling a gap in r²SCAN+rVV10 is usually too narrow, so it needn't be nearer the real one than the gap without."], "caution": "The crystal's structure or ground state is in some doubt; see the notes after the results.", "values": {"sites": {"Au": {"isomer_shift_mm_per_s": null, "quadrupole_splitting_mm_per_s": 0.84, "Vzz_1e21_V_per_m2": 7.55, "asymmetry": 0.56, "Vzz_axis": "at 89° to its shortest bond (to I)"}}}, "structure": {"cell": {"a": 4.409, "b": 7.23, "c": 10.465, "alpha": 92.8, "beta": 96.11, "gamma": 95.4}, "sites": [["Li", "1a", 0, 0, 0], ["Au", "1e", 0.5, 0.5, 0], ["I", "2i", 0.0679, 0.31, 0.8332], ["I", "2i", 0.3986, 0.1123, 0.5935], ["I", "2i", 0.4875, 0.7869, 0.8486]], "relaxed_in": "r²SCAN+rVV10", "starting_structure": "a guess, made by putting other elements into another crystal's structure, and relaxing or resizing it with learned potentials"}, "ground_state": {"method": "r²SCAN+rVV10", "program": "dft", "energy_above_hull_meV_per_atom": 30, "magnetic_order": "none"}, "notes_on_the_results": {"notes": ["The parameters are for atoms at rest. Velocities are for the γ ray of 77.3 keV. The splitting has the sign of eQVzz, for the ground level's tabulated quadrupole moment Q of +547 mb (Stone, IAEA, INDC(NDS)-0833, 2021).", "At Au the isomer shift comes out as +0.54 mm/s.", "By Löwdin's projections in the DFT code, Au's d orbitals hold 9.54 electrons, and dxy + dx²−y² − (dxz + dyz)/2 − dz² is −0.36, with z along the axis of Vzz. These counts move charge from anions to cations, so they compare only between sites with like neighbours, and to about 0.03 electron. A positive imbalance makes Vzz more positive, but uneven p orbitals, which aren't counted, often outweigh it.", "The isomer shift is against a source in Pt, from the density at the nucleus by a straight line that is fitted to the measured shifts of 12 sites. It misses those by nearly a fifth of their range, so the shift isn't given as a value.", "The remaining notes are on the crystal's structure and ground state.", "In our tests on compounds of Rh, Ir, Pd, Pt or Au with oxygen or a halogen, so narrow a gap in r²SCAN+rVV10 was typically 45 to 65% narrower than HSE06's, which may itself be too wide."]}, "run_times": {"this_property": ["r²SCAN+rVV10 single point with electric field gradients (8 atoms, 126 k-points): 38 s on 4 vCPUs (Intel Xeon).", "r²SCAN+rVV10 single point (8 atoms, 126 k-points): 20 s on 16 vCPUs (Intel Xeon).", "Together these used 7.9 vCPU-minutes."]}}